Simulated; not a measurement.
{"formula": "CoRuRh4", "space_group": "Pmmm", "property": "magnetic moments under pressure", "method": {"name": "r²SCAN, from cells of slightly less and more volume with the shape and atoms relaxed, at 0 K", "program": "dft", "known_error": "In our tests of r²SCAN on three strongly magnetic metals, the net moment's fall with pressure was within 12% of the measured one in two of them, but three times too small in YFe₂, and in 29 crystals whose d ln m/d ln V was 1 or more, another meta-GGA found no magnetic order in half, and typically differed by a factor of two in the rest."}, "notes": ["The remaining notes are on the crystal's structure and ground state.", "r²SCAN puts the magnetic metals Cr, Fe and Co too low in energy beside many of their compounds, so one that has been made can seem unstable, most of all where that element is among its competing phases.", "r²SCAN can give a metal moments that are too large, or that the real one lacks, and can choose the wrong order."], "caution": "Some of these results are doubtful; see the notes after them.", "structure": {"cell": {"a": 2.665, "b": 3.756, "c": 7.989}, "sites": [["Co", "1a", 0, 0, 0], ["Ru", "1h", 0.5, 0.5, 0.5], ["Rh", "2q", 0, 0, 0.3332], ["Rh", "2t", 0.5, 0.5, 0.1611]], "relaxed_in": "r²SCAN", "starting_structure": "a calculated one from the Alexandria database"}, "values": {"log_moment_slope_with_log_volume": 2.44, "hydrostatic_bulk_modulus_GPa": 263}, "ground_state": {"method": "r²SCAN", "program": "dft", "energy_above_hull_meV_per_atom": 66, "magnetic_order": "antiferromagnetic"}, "notes_on_the_results": {"notes": ["With 2% less and more volume (steps of 0.02 in ln V), and the shape and atoms relaxed, in the same magnetic order, the pressure changes by +5.58 and −4.96 GPa, which is a bulk modulus of 263 GPa. Each 1% of volume changes a by 0.32%, b by 0.33% and c by 0.35%.", "The integral of the spin density's size, which is 0.60 μB per atom, changes by −4.54% when squeezed and by +5.23% when stretched, so d ln m/d ln V is 2.44.", "Its elastic constants didn't settle whether the structure is mechanically stable, and these results are for it with its symmetry kept."]}, "run_times": {"this_property": ["r²SCAN relaxation in a fixed cell, 6 runs (12 atoms, 560 k-points, spin-polarised): from 65 s (2 steps) to 2.4 min (3 steps) on 16 vCPUs (Intel Xeon), summing to 9.9 min."]}}